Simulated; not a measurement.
{"formula": "SrCoNi", "space_group": "Imma", "property": "relaxed structure and formation energy", "method": {"name": "r²SCAN", "program": "dft", "known_error": "On magnetic metals in our tests, it missed measured formation enthalpies by 0.08 eV per atom and volumes by 2% on average. Its competing phases and elements may have used any of our builds. Put on one zero, their energies agreed within 0.13 meV per atom in nine of ten, but about one magnetic run in fifty ended in another state."}, "notes": ["A learned potential took the relaxation's first steps, and DFT finished it. No distortion of lower symmetry was looked for, except any that an order of spins or orbitals brings, so the crystal may be unstable against one.", "The hull is built from a list of measured and predicted phases of these elements, in the same method. Most of those were relaxed by a learned potential and then loosely by DFT, which in a few left the potential's cell as it was.", "In our tests the cohesive energies of 22 transition metals missed by 0.4 eV per atom on average, and a compound carries its elements' errors in proportion.", "The states at the Fermi level are averaged over about 0.1 eV.", "Our list of phases has no other structure of this formula, so none was compared.", "r²SCAN puts the magnetic metals Cr, Fe and Co too low in energy beside many of their compounds, so one that has been made can seem unstable, most of all where that element is among its competing phases. In our tests, the formation energies of CoSb, Co₂P, Zr₂Co, HfCo₂, FeGe, FeSi and Cr₃Si lay about 0.1 to 0.2 eV per atom above measured ones, but those of Pt's alloys with Cr or Fe (CrPt₃, FePt, FePt₃ and Fe₃Pt) lay about as far below.", "r²SCAN can give a metal moments that are too large, or that the real one lacks, and can choose the wrong order."], "values": {"formation_energy_eV_per_atom": 0.268, "energy_above_hull_meV_per_atom": 296, "cohesive_energy_eV_per_atom": 3.46, "band_gap_eV": 0.0, "states_at_fermi_level_per_eV_per_atom": 0.55, "unenhanced_sommerfeld_coefficient_mJ_per_K2_per_mol_of_atoms": 1.29, "density_g_per_cm3": 6.54, "volume_Å3_per_atom": 17.36, "magnetic_order": "ferromagnetic", "kind_of_order_is_decided_in_this_method": true, "net_moment_μB_per_formula_unit": 1.7, "dimensions_of_bonding": 3, "is_polar": false, "nearest_neighbours_Å": {"Co–Co": 2.5, "Co–Ni": 2.66, "Sr–Ni": 3.0}, "neighbours": {"Sr": "6 Ni (4 at 3.00 and 2 at 3.18 Å), 6 Co (2 at 3.09 and 4 at 3.16 Å) and 4 Sr (2 at 3.17 and 2 at 3.30 Å)", "Ni": "4 Co at 2.66 Å, 2 Ni at 2.74 Å and 6 Sr (4 at 3.00 and 2 at 3.18 Å) [icosahedron]", "Co": "2 Co at 2.50 Å, 4 Ni at 2.66 Å and 6 Sr (2 at 3.09 and 4 at 3.16 Å) [icosahedron]"}, "lowest_mixture_of_other_formulas": [{"formula": "Co3Ni", "space_group": "P6_3/mmc", "share_of_atoms": 0.444, "formation_energy_eV_per_atom": -0.021, "structure_is_from": "the Materials Project"}, {"formula": "Sr2Ni3", "space_group": "P-3m1", "share_of_atoms": 0.37, "formation_energy_eV_per_atom": -0.048, "structure_is_from": "OQMD"}, {"formula": "Sr", "share_of_atoms": 0.185}], "energy_above_that_mixture_meV_per_atom": 296}, "structure": {"cell": {"a": 5.008, "b": 5.472, "c": 7.602}, "sites": [["Sr", "4e", 0, 0.25, 0.6218], ["Ni", "4a", 0, 0, 0], ["Co", "4c", 0.25, 0.25, 0.25]], "relaxed_in": "r²SCAN", "before_relaxation": {"source": "a guess, made by putting other elements into a known structure and scaling its cell", "space_group": "Imma", "cell": {"a": 5.096, "b": 5.232, "c": 7.379}, "sites": [["Sr", "4e", 0, 0.25, 0.6229], ["Ni", "4a", 0, 0, 0], ["Co", "4c", 0.25, 0.25, 0.25]]}}, "notes_on_the_results": {"notes": ["The formation energy is relative to fcc Sr (ferromagnetic in r²SCAN, unlike the real metal; the moments lower that metal by about 8 meV per Sr atom), ferromagnetic fcc Co (lower in r²SCAN than its usual form) and ferromagnetic fcc Ni."]}, "run_times": {"relaxation_and_ground_state": ["The learned potential PET-OMat, first guess at the structure, which DFT may not use (6 atoms): 9 s on 4 vCPUs (AMD EPYC).", "r²SCAN single point, 5 runs: from 11 s (6 atoms, 5×5×5 k-mesh, spin-polarised) to 22 s (6 atoms, 8×8×8 k-mesh, spin-polarised, light settings) on 4 vCPUs (AMD EPYC), summing to 85 s.", "r²SCAN single point, 12 runs (spin-polarised): from 12 s (6 atoms, 8×8×8 k-mesh, light settings) to 52 s (24 atoms, 128 k-points, light settings) on 16 vCPUs (AMD EPYC), summing to 5.5 min.", "r²SCAN relaxation, 7 runs (spin-polarised): from 14 s (6 atoms, 384 k-points, 6 steps) to 87 s (12 atoms, 500 k-points, 6 steps) on 16 vCPUs (AMD EPYC), summing to 5.0 min.", "r²SCAN single point with band energies (6 atoms, 10×10×10 k-mesh, bands at 322 k-points, spin-polarised): 19 s on 16 vCPUs (AMD EPYC).", "Together these used 3.0 vCPU-hours."]}}